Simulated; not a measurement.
{"series": "Scattering at the faces of Cu (fcc), with a thin quenched layer of Co", "what_changes": "the face", "about": "These values are gathered from the members' own records, and the series may have further members that aren't given here. A pair of members is compared in the methods that have both. The methods disagree on it if two put it in opposite orders, each by more than any stated margin, and it's otherwise too close to tell if one is within that margin. Signs are counted likewise. A percentage is null where the mean size is within the margin. Agreement between methods doesn't show that they're right.", "quantities": [{"quantity": "drift_lost", "methods_and_checks": ["Plane-wave PAW DFT in the DFT code gave the probabilities with which the face reflects each Bloch state at the Fermi level of a half-infinite crystal into each other one. Boltzmann's equation then gave what that costs a current along the face, with the crystal's own band velocities and one mean free path for all states. Nothing is fitted. Structures were relaxed in r²SCAN (with rVV10 under a sheet), in cells about 1 nm wide, but for steps and ordered layers. A learned potential first relaxed any defects and roughness, and annealed or melted any cover that was laid at random, which may have ordered. All methods share those structures. Faces and their endings were chosen by their geometry, and not by their energies. drift_lost is 0 for a face that keeps every electron's velocity along it, and 1 for a diffuse one, and it passes 1 where electrons are turned back. One minus it is the specularity that gives a thick film the same resistivity under Fuchs' boundary condition on this crystal's own Fermi surface. That isn't the one that the free-electron formula would fit, nor the share that keeps its wavevector. The added resistivity times the thickness is for one such face on a film that is much thicker than the mean free path, and doesn't depend on that path. Both are means over the current's directions in the face, unless one is named. A point defect's cross-section is the rise in drift_lost over the flat bare face's, times the area for each defect. The atoms are frozen. Left out are roughness on scales beyond the cell, any conduction by surface states or by a covering layer itself, collisions while an electron lingers at the face, and a thin film's own quantised bands. This method missed its lab check. The main method differed from 14 measured rises in resistivity of thin single-crystal films, of 6 elemental metals, by a factor of 1.8 on average (all too low), with a guessed roughness or cover and the other face diffuse. In the one magnet it was over fourfold too low. It differed from 12 measured effects of covering or roughening a face by a factor of 2.0 on average, and on differences between one metal's covers did hardly better than predicting none. Nearly all of those measurements are from one laboratory. No compound has a firm check. Earlier calculations of scattering at faces missed too. For adsorbates in eight small cells, a cutoff of 570 eV, a thicker slab and a denser self-consistent mesh each moved drift_lost by at most 1.5%, four times the summed k-points by at most 3% (but one bare face's by 7%), and a deeper and finer relaxation by at most 6%. Cells 1.5 times as wide moved it by at most 3% for four rough faces and by +13% for an oxidised one, and raised four lone adsorbates' cross-sections by 0 to 23%. A smearing of 0.2 eV can itself change a face's reflections. Quantum wave packets, in tight-binding models fitted to DFT, were run on wide unrelaxed films 4 to 10 nm thick, with a lifetime of 15 fs. Their rise over the bulk's resistivity was the following multiple of this model's for the same finite film: 1.07 to 1.4 for rough Cu(111) and Cu(100), 1.4 to 1.6 for rough Rh(111), 1.6 to 2.4 for rough Mo(100), 0.8 to 0.9 for flat Cu(111), 1.2 to 1.3 for flat Rh(111), and 1.6 to 1.9 for flat Mo(100). On flat Cu(100) they gave a rise of 2 to 4%, where this model gives under 0.5%."], "members": [{"member": "Cu(111)"}, {"member": "Cu(100)"}, {"member": "Cu(110)"}]}, {"quantity": "one face's added resistivity times the film's thickness, in µΩ cm nm", "methods_and_checks": ["Plane-wave PAW DFT in the DFT code gave the probabilities with which the face reflects each Bloch state at the Fermi level of a half-infinite crystal into each other one. Boltzmann's equation then gave what that costs a current along the face, with the crystal's own band velocities and one mean free path for all states. Nothing is fitted. Structures were relaxed in r²SCAN (with rVV10 under a sheet), in cells about 1 nm wide, but for steps and ordered layers. A learned potential first relaxed any defects and roughness, and annealed or melted any cover that was laid at random, which may have ordered. All methods share those structures. Faces and their endings were chosen by their geometry, and not by their energies. drift_lost is 0 for a face that keeps every electron's velocity along it, and 1 for a diffuse one, and it passes 1 where electrons are turned back. One minus it is the specularity that gives a thick film the same resistivity under Fuchs' boundary condition on this crystal's own Fermi surface. That isn't the one that the free-electron formula would fit, nor the share that keeps its wavevector. The added resistivity times the thickness is for one such face on a film that is much thicker than the mean free path, and doesn't depend on that path. Both are means over the current's directions in the face, unless one is named. A point defect's cross-section is the rise in drift_lost over the flat bare face's, times the area for each defect. The atoms are frozen. Left out are roughness on scales beyond the cell, any conduction by surface states or by a covering layer itself, collisions while an electron lingers at the face, and a thin film's own quantised bands. This method missed its lab check. The main method differed from 14 measured rises in resistivity of thin single-crystal films, of 6 elemental metals, by a factor of 1.8 on average (all too low), with a guessed roughness or cover and the other face diffuse. In the one magnet it was over fourfold too low. It differed from 12 measured effects of covering or roughening a face by a factor of 2.0 on average, and on differences between one metal's covers did hardly better than predicting none. Nearly all of those measurements are from one laboratory. No compound has a firm check. Earlier calculations of scattering at faces missed too. For adsorbates in eight small cells, a cutoff of 570 eV, a thicker slab and a denser self-consistent mesh each moved drift_lost by at most 1.5%, four times the summed k-points by at most 3% (but one bare face's by 7%), and a deeper and finer relaxation by at most 6%. Cells 1.5 times as wide moved it by at most 3% for four rough faces and by +13% for an oxidised one, and raised four lone adsorbates' cross-sections by 0 to 23%. A smearing of 0.2 eV can itself change a face's reflections. Quantum wave packets, in tight-binding models fitted to DFT, were run on wide unrelaxed films 4 to 10 nm thick, with a lifetime of 15 fs. Their rise over the bulk's resistivity was the following multiple of this model's for the same finite film: 1.07 to 1.4 for rough Cu(111) and Cu(100), 1.4 to 1.6 for rough Rh(111), 1.6 to 2.4 for rough Mo(100), 0.8 to 0.9 for flat Cu(111), 1.2 to 1.3 for flat Rh(111), and 1.6 to 1.9 for flat Mo(100). On flat Cu(100) they gave a rise of 2 to 4%, where this model gives under 0.5%."], "members": [{"member": "Cu(111)"}, {"member": "Cu(100)"}, {"member": "Cu(110)"}]}]}